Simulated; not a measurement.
{"formula": "TaPt", "space_group": "P4/mmm", "property": "Bader charges", "method": {"name": "r²SCAN, with Bader's analysis of the density", "program": "our DFT code", "known_error": "In our tests on over 100 crystals, our DFT code's and VASP's mean charges of an element differed by 0.01 e in the median, and by about 0.3 e at most, in perchlorates, where our DFT code's match a calculation with all the electrons."}, "notes": ["A Bader charge is not an oxidation state: in a salt it's usually smaller, and in an alloy it also counts how the atoms share the space.", "Our own script averages the atoms' charges, and gives any maximum of the density on a bond between two like atoms of a non-metal or metalloid to those atoms.", "Electrons between the atoms, as in an electride, count as an atom's unless the density has a maximum there.", "The values leave out spin–orbit coupling."], "caution": "The crystal's structure or ground state is in some doubt; see the notes after the results.", "structure": {"cell": {"a": 2.803, "c": 4.104}, "sites": [["Ta", "1a", 0, 0, 0], ["Pt", "1d", 0.5, 0.5, 0.5]], "relaxed_in": "r²SCAN", "starting_structure": "a calculated one, made by putting other elements into a structure from the Materials Project or the Crystallography Open Database and relaxing it with the learned potential PET-OMat"}, "values": {"mean_charges_e": {"Ta": 1.17, "Pt": -1.17}, "mean_basin_volumes_Å3": {"Ta": 13.4, "Pt": 18.8}}, "ground_state": {"method": "r²SCAN", "program": "our DFT code", "energy_above_hull_meV_per_atom": 0, "magnetic_order": "none"}, "notes_on_the_results": {"notes": ["The remaining notes are on the crystal's structure and ground state.", "Only estimates put some other structures of this formula higher, so one may still be lower. They rest partly on a stored DFT result in our DFT code's r²SCAN+rVV10, shifted by a fit to the scale of our DFT code's r²SCAN, and partly on a structure that a learned potential relaxed, and DFT didn't."]}, "run_times": {"this_property": ["Our DFT code, r²SCAN single point with Bader charges (2 atoms, 6,358 k-points): 8 s on 4 vCPUs (AMD EPYC)."]}}